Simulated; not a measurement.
{"formula": "H3PO4", "space_group": "P2_1/c", "property": "relaxed structure and ground state", "method": {"name": "MS2", "program": "VASP 6.6.1", "in_general": "The crystal is relaxed with density functional theory in VASP, a plane-wave PAW code, using MS2, a meta-GGA functional, with spin. DFT starts from a learned potential's guess (PET-MAD or PET-OMat) where that lies near the starting structure, and from the starting structure too where the guess goes far. A few collinear magnetic orders are tried wherever a moment survives, and the relaxation keeps the starting symmetry unless such an order lowers it. All this is at 0 K, for perfectly ordered crystals, without zero-point energy, spin–orbit coupling, a Hubbard U or long-range dispersion forces. VASP gives the energies, forces and stresses, and our own optimiser moves the atoms and the cell, with the stress corrected for the finite cutoff. In our tests, runs on one structure settled in states up to 0.17 eV per atom apart, and volumes were up to 8% too small."}, "values": {"volume_Å3_per_atom": 10.64, "density_g_per_cm3": 1.91, "formation_energy_eV_per_atom": -1.52, "band_gap_eV": 6.4, "least_direct_gap_eV": 6.4, "magnetic_order": "none"}, "structure": {"cell": {"a": 5.892, "b": 4.825, "c": 12.057, "beta": 96.77}, "sites": [["H", "4e", 0.0263, 0.1168, 0.3223], ["H", "4e", 0.2306, 0.0712, 0.944], ["H", "4e", 0.3768, 0.0209, 0.6687], ["P", "4e", 0.2927, 0.6969, 0.8565], ["O", "4e", 0.1774, 0.0925, 0.3684], ["O", "4e", 0.2237, 0.6723, 0.2453], ["O", "4e", 0.2284, 0.6285, 0.4573], ["O", "4e", 0.4463, 0.1459, 0.6165]], "relaxed_in": "MS2", "starting_structure": "a calculated one from the Materials Project", "before_relaxation": {"space_group": "P2_1/c", "cell": {"a": 5.748, "b": 4.732, "c": 11.495, "beta": 95.8}, "sites": [["H", "4e", 0.0158, 0.1349, 0.3232], ["H", "4e", 0.2243, 0.0757, 0.9522], ["H", "4e", 0.3652, 0.0075, 0.6711], ["P", "4e", 0.2914, 0.6886, 0.8609], ["O", "4e", 0.1715, 0.1027, 0.3732], ["O", "4e", 0.2171, 0.6781, 0.2443], ["O", "4e", 0.2274, 0.6299, 0.4655], ["O", "4e", 0.4427, 0.1413, 0.618]]}}, "notes_on_the_results": {"notes": ["Relaxed H₃PO₄: space group P2_1/c, 32 atoms in the primitive cell, 10.64 Å³ per atom, 1.91 g/cm³", "Neighbours: H1 and H3 have 1 O at 0.99 to 1.00 Å, and face 1 O at 1.62 to 1.65 Å (O–H···O 171 to 176°). H2 has 1 O at 0.98 Å, and faces 1 O at 1.87 Å (O–H···O 159°). P has 4 O at 1.49 to 1.57 Å. O1, O3 and O4 have 1 H at 0.98 to 1.00 Å and 1 P at 1.55 to 1.57 Å. O2 has 1 P at 1.49 Å.", "The strongest bonds, judged by their lengths, form separate H₃PO₄ groups, and the shortest contact between those is H–O at 1.62 Å. Between atoms other than H it is O–O at 2.62 Å.", "Formation energy: −1.520 eV per atom, from H₂ molecules, black P (space group Cmce; measured enthalpies usually start from red P or else from white P, which lies higher) and O₂ molecules.", "Magnetism: no moments survive from a start with parallel spins.", "Band gap (MS2): 6.40 eV, direct, at Γ."]}, "run_times": {"this_calculation": ["The learned potential PET-MAD, first guess at the structure, which DFT may not use (32 atoms): 15 s on 4 vCPUs (Intel Xeon).", "VASP, MS2 single point (32 atoms, 18 k-points, spin-polarised, light settings): 8.9 min on 4 vCPUs (AMD EPYC).", "The learned potential PET-OMat, finite-difference Hessian to precondition DFT's relaxation, 2 runs (32 atoms): 11 to 15 s each on 4 vCPUs.", "VASP, MS2 relaxation, 2 runs (32 atoms): 7.7 min (60 k-points, 4 steps) and 9.4 min (18 k-points, 9 steps) on 16 vCPUs (AMD EPYC).", "VASP, MS2 single point with band energies (32 atoms, 32 k-points, bands at 93 k-points): 17 min on 16 vCPUs (AMD EPYC).", "Together these used 9.8 vCPU-hours."]}}